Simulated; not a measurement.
{"formula": "HgC4N3H5Cl2", "space_group": "P2_1/m", "property": "quasiparticle band gap", "method": {"name": "G₀W₀ from r²SCAN, without phonons or spin–orbit coupling, but for the values that name the coupling", "program": "dft", "known_error": "In our tests on 16 semiconductors with heavy atoms, none an oxide, G₀W₀ from r²SCAN missed the measured band gap by 0.2 eV on average without spin–orbit coupling, and by 0.13 with it."}, "notes": ["For the gap with spin–orbit coupling, each band edge is moved as the coupling moves it in r²SCAN.", "Excitons absorb light below this gap: in our calculations on halides by 0.1 eV in a network with a narrow gap, as in PbI₂, and by 0.5 to 2.3 eV where the gap is wide or the complexes are separate, as in NaCl, LiF and Cs₂TiBr₆.", "The DFT code gives the quasiparticle levels, and our own scripts extrapolate them in plane waves and k-points and interpolate them onto a denser mesh of k-points.", "Coordinates of k are in the reciprocal axes of the conventional cell."], "values": {"band_gap_eV": 4.66, "gap_type": "indirect", "valence_top_at": "zone-boundary point k = (0.5, 0.5, 0)", "conduction_bottom_at": "Γ", "least_direct_gap_eV": 4.72, "least_direct_gap_at": "Γ", "numerical_error_eV": 0.06, "quasiparticle_weight_at_valence_top": 0.78, "quasiparticle_weight_at_conduction_bottom": 0.81, "gap_between_the_same_states_in_r²SCAN_eV": 2.98, "gap_between_the_same_states_with_bare_exchange_eV": 10.0, "band_gap_with_spin_orbit_eV": 4.66, "gap_type_with_spin_orbit": "indirect, but nearly direct", "least_direct_gap_with_spin_orbit_eV": 4.69}, "structure": {"cell": {"a": 3.756, "b": 13.801, "c": 7.025, "beta": 96.64}, "sites": [["Hg", "2a", 0, 0, 0], ["C", "2e", 0.0674, 0.25, 0.083], ["C", "2e", 0.8635, 0.25, 0.4391], ["C", "4f", 0.0861, 0.6646, 0.6581], ["N", "2e", 0.1791, 0.25, 0.9094], ["N", "4f", 0.012, 0.1636, 0.1656], ["H", "2e", 0.7842, 0.25, 0.582], ["H", "4f", 0.128, 0.5946, 0.5943], ["H", "4f", 0.2663, 0.1872, 0.8559], ["Cl", "4f", 0.4781, 0.555, 0.2532]], "relaxed_in": "r²SCAN+rVV10", "starting_structure": "a measured one from the Crystallography Open Database"}, "ground_state": {"method": "r²SCAN+rVV10", "program": "dft", "energy_above_hull_meV_per_atom": 184, "band_gap_eV": 2.86, "band_gap_with_spin_orbit_eV": 2.83, "magnetic_order": "none"}, "notes_on_the_results": {"notes": ["G₀W₀ starts from r²SCAN without rVV10, whose gap on this structure is 2.88 eV.", "In r²SCAN+rVV10 the valence-band top is at Γ, where G₀W₀'s band is too near its own top to tell which is higher.", "In r²SCAN, G₀W₀'s two edge states lie 0.10 eV farther apart than r²SCAN's own band edges.", "On 18 k-points, with the screening and the empty bands cut off at 100 eV, G₀W₀'s gap is an unconverged 4.57 eV. Extrapolating the mesh, from 8 and 18 points, changes that by −0.01 eV. Extrapolating the basis, by runs with harder PAW files and cutoffs of up to 260 eV on a coarser mesh, and by a remainder that is fitted to higher cutoffs in small cells, changes it by +0.10 eV. The numerical error is about ±0.06 eV, mostly from the basis."]}, "run_times": {"this_property": ["G₀W₀@r²SCAN quasiparticle energies with their ground state, 4 runs (30 atoms): from 22 s (2 k-points, 891 bands, 100 eV screening cutoff) to 76 s (2 k-points, 1,811 bands, 165 eV screening cutoff) on 4 vCPUs (AMD EPYC), summing to 2.9 min.", "G₀W₀@r²SCAN quasiparticle energies with their ground state, 2 runs (30 atoms): 20 s (18 k-points, 891 bands, 100 eV screening cutoff) and 48 s (2 k-points, 3,513 bands, 260 eV screening cutoff) on 16 vCPUs (AMD EPYC).", "r²SCAN+rVV10 single point with band energies (30 atoms, 36 k-points, bands at 9 k-points): 7 s on 16 vCPUs (Intel Xeon).", "r²SCAN single point (30 atoms, 36 k-points): 15 s on 4 vCPUs (AMD EPYC).", "r²SCAN single point (30 atoms, 112 k-points): 12 s on 16 vCPUs (AMD EPYC).", "r²SCAN single point with band energies (30 atoms, 36 k-points, bands at 73 k-points): 17 s on 16 vCPUs (AMD EPYC).", "r²SCAN single point with band energies (30 atoms, 36 k-points, bands at 5 k-points): 16 s on 4 vCPUs (AMD EPYC).", "r²SCAN+SOC single point with band energies (30 atoms, 36 k-points, with a search for the band edges over many further k-points): 11 s on 16 vCPUs (AMD EPYC).", "Together these used 44 vCPU-minutes."]}}